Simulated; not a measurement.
{"material": "amorphous Ge₂₂Se₄₈Te₃₀", "family": "infrared chalcogenide glasses", "design": {"base": "Se", "second": "Te", "second_percent": 30, "third": "Ge", "third_percent": 22, "fourth": null, "fourth_percent": 0}, "nominal_atomic_percent": {"Ge": 22.0, "Se": 48.0, "Te": 30.0}, "method": "One cell of this glass, which learned potentials quenched from the melt and DFT then relaxed. One cell's values scatter about the glass's. The melts were cooled under a load, which was chosen to bring six trial glasses near their measured densities. So fast a quench leaves more disorder than a real glass has, and the composition may really crystallise or unmix. VASP then calculated the cells in r²SCAN+rVV10 at one k-point, without spin. A cell counts as relaxed if no force is over 0.15 eV/Å. A learned potential proposes how the ions follow a strain or a field, and directions in which it slides are pinned. That can leave one cell's modulus a fifth too high. The moduli are Voigt's averages, an upper bound. Neighbours are counted within 0.4 Å of the sum of their covalent radii but not across four-membered rings, and their means are over the atoms. The mean bond length averages each kind of bond's median. The formation energy is from the elements' crystals and molecules, whose runs had their own cutoff and k-meshes, with no correction. The electrons' responses are plain r²SCAN's. The spectrum is of independent electrons on a finer mesh, with the empty bands raised by HSE06's shift. Tauc's line is fitted where α is 100,000 to 400,000 per cm. The index is at 1550 nm, from that spectrum alone. The index leaves out the defects' absorption, below the Tauc gap or under 0.25 eV in r²SCAN. A nearly gapless cell's index can be a fifth from the others'.", "check_against_measurements": {"summary": "Against measurements on chalcogenide films and glasses, this method's mean error, and its root-mean-square error in a change, were: density 3% low and 4% (32 cases, and 1 with no value); Young's modulus 14% low and 20% (32 cases); index 7% high and 11% (18 cases); dielectric constant κ 4% high and 24% (8 cases, and 2 with no value); Tauc gap 22% low and 29% (27 cases). Over amorphous materials of all sorts, they were 1% high and 2% for 50 bond lengths, and 1% high and 13% for 53 coordination numbers. Between like materials the Tauc gap did no better than predicting no change. There were too few cases to judge dielectric constant κ. No formation energy or thermal conductivity was compared.", "properties": {"density": {"bar": "met", "least_change_taken_as_resolved": "10%"}, "Young's modulus": {"bar": "missed, with an error in a change of 20%, against a bar of 13% and 44% for predicting no change", "least_change_taken_as_resolved": "22%"}, "refractive index": {"bar": "missed, with an error in a change of 11%, against a bar of 3.5% and 22% for predicting no change", "least_change_taken_as_resolved": "13%"}, "mean bond length": {"bar": "missed, with an error in a change of 2.7% among films, against a bar of 2% and 22% for predicting no change", "least_change_taken_as_resolved": "4%"}, "mean coordination number": {"bar": "missed, with an error in a change of 13% (15% among films), against a bar of 10% and 69% for predicting no change", "least_change_taken_as_resolved": "17%"}}, "failed": {"Tauc gap, between like materials": "an error in a change of 29%, against a bar of 9% and 24% for predicting no change"}}, "atoms_in_the_cell": {"Ge": 22, "Se": 48, "Te": 30}, "density_g_per_cm3": 4.679, "youngs_modulus_gpa": 14.339, "mean_coordination": 2.48, "mean_bond_length_angstrom": 2.491, "formation_energy_ev_per_atom": -0.083, "refractive_index": 3.05, "tauc_gap_ev": 1.048, "bulk_modulus_gpa": 11.592, "shear_modulus_gpa": 5.541, "hse06_gap_between_levels_at_gamma_ev": 0.332, "failures": ["It gave no response to a field. Its gap in r²SCAN is under 0.25 eV, which is too narrow for a finite field."], "structure_from_the_learned_potential": {"cubic_cell_side_angstrom": 14.876, "positions_angstrom": {"Ge": [[6.977, 8.287, 9.502], [9.212, 8.15, 2.579], [5.533, 6.442, 0.164], [13.893, 11.406, 10.123], [10.861, 12.496, 11.458], [11.007, 1.013, 5.519], [8.757, 5.006, 0.89], [5.394, 3.69, 1.195], [2.151, 9.53, 9.72], [3.618, 6.916, 10.322], [10.287, 13.787, 3.445], [1.615, 13.296, 5.566], [11.532, 3.628, 6.991], [5.311, 13.54, 5.495], [0.735, 6.105, 2.967], [12.698, 6.204, 9.232], [10.525, 7.011, 6.33], [3.842, 10.692, 4.012], [7.54, 11.38, 11.061], [3.268, 0.108, 8.373], [0.792, 4.545, 10.176], [2.931, 8.445, 1.375]], "Se": [[8.433, 5.931, 6.891], [3.357, 14.485, 4.53], [10.812, 4.36, 14.662], [3.608, 0.277, 10.676], [8.052, 13.457, 2.733], [0.265, 2.28, 9.75], [9.474, 2.571, 6.454], [0.246, 8.146, 3.999], [1.853, 6.42, 0.898], [7.781, 6.631, 14.339], [5.865, 6.922, 11.12], [2.811, 14.517, 14.244], [1.951, 10.944, 5.483], [10.502, 0.45, 13.539], [8.459, 9.574, 12.37], [0.013, 5.877, 8.379], [9.226, 12.392, 9.739], [2.037, 8.087, 11.618], [1.191, 13.971, 7.805], [3.453, 8.128, 8.279], [4.562, 8.495, 14.506], [6.045, 10.469, 9.441], [0.693, 2.65, 4.464], [12.039, 5.384, 5.483], [5.173, 13.611, 7.868], [6.54, 13.132, 12.251], [7.65, 2.89, 1.109], [9.16, 5.825, 3.058], [5.411, 5.716, 2.423], [7.103, 9.243, 2.221], [6.936, 7.691, 7.168], [3.926, 2.149, 2.112], [12.89, 13.091, 8.769], [10.021, 12.981, 13.649], [11.639, 8.055, 8.189], [11.016, 1.167, 3.166], [4.645, 4.505, 13.961], [5.842, 11.243, 5.169], [3.847, 11.866, 2.011], [12.149, 10.513, 11.52], [9.175, 8.472, 10.343], [3.163, 4.606, 10.3], [12.96, 1.769, 6.631], [10.578, 13.593, 5.813], [14.698, 5.116, 12.34], [11.389, 4.231, 9.279], [14.522, 13.897, 4.342], [3.912, 8.351, 3.588]], "Te": [[7.159, 3.885, 9.769], [4.908, 0.15, 0.747], [1.378, 1.42, 11.928], [9.629, 1.356, 11.33], [2.295, 4.611, 4.462], [13.591, 11.44, 3.839], [0.746, 12.058, 11.954], [10.598, 8.762, 0.512], [7.04, 0.302, 4.381], [14.776, 9.687, 8.452], [1.527, 10.588, 0.938], [13.014, 8.521, 2.439], [14.152, 9.185, 14.854], [5.564, 12.02, 14.41], [13.753, 14.475, 14.676], [13.949, 2.182, 13.708], [5.905, 2.476, 6.734], [1.111, 14.233, 1.38], [12.377, 14.532, 10.819], [13.462, 4.917, 2.157], [3.059, 11.844, 10.525], [6.925, 1.214, 8.987], [8.105, 10.789, 0.402], [7.873, 3.384, 12.369], [12.962, 6.908, 11.79], [11.712, 12.156, 2.025], [0.01, 2.563, 1.936], [10.269, 5.182, 12.338], [3.229, 2.458, 7.261], [10.245, 9.105, 4.819]]}}, "structure_relaxed_by_dft": {"cubic_cell_side_angstrom": 14.844, "positions_angstrom": {"Ge": [[6.76, 8.225, 9.478], [8.948, 8.149, 2.637], [5.385, 6.268, 0.207], [13.85, 11.508, 10.138], [10.758, 12.594, 11.461], [11.31, 1.295, 5.174], [8.733, 5.05, 0.822], [5.476, 3.498, 1.178], [2.121, 9.517, 9.739], [3.472, 6.859, 10.389], [10.593, 13.796, 3.32], [1.792, 13.181, 5.653], [11.567, 3.96, 6.679], [5.487, 13.35, 5.584], [0.533, 5.89, 3.155], [12.634, 6.43, 9.104], [10.338, 7.264, 6.449], [3.885, 10.533, 4.078], [7.461, 11.345, 10.944], [3.468, 0.087, 8.383], [0.664, 4.595, 10.129], [2.76, 8.214, 1.559]], "Se": [[8.585, 5.984, 7.556], [3.564, 14.334, 4.619], [10.789, 4.515, 14.474], [3.723, 0.473, 10.69], [8.349, 13.191, 2.812], [0.222, 2.308, 9.645], [9.634, 2.781, 5.967], [0.15, 7.985, 4.131], [1.692, 6.179, 1.09], [7.616, 6.645, 14.301], [5.714, 6.948, 11.232], [2.822, 14.38, 14.163], [2.082, 10.817, 5.645], [10.469, 0.57, 13.505], [8.36, 9.53, 12.22], [14.793, 5.896, 8.26], [9.141, 12.476, 9.706], [1.839, 8.05, 11.608], [1.359, 13.948, 7.863], [3.394, 8.037, 8.309], [4.269, 8.259, 14.537], [5.962, 10.456, 9.299], [1.304, 2.231, 4.114], [11.948, 5.876, 5.359], [5.37, 13.533, 7.961], [6.436, 13.036, 12.23], [7.777, 2.855, 1.027], [9.006, 5.809, 3.055], [5.295, 5.5, 2.449], [6.851, 9.219, 2.084], [6.62, 7.255, 7.299], [4.168, 1.868, 2.177], [12.915, 13.265, 8.822], [9.873, 13.097, 13.642], [11.713, 8.369, 8.083], [11.245, 1.205, 2.802], [4.603, 4.294, 13.938], [5.943, 11.054, 5.162], [3.785, 11.635, 2.035], [12.089, 10.621, 11.54], [9.02, 8.394, 10.151], [3.035, 4.56, 10.386], [13.205, 2.313, 6.195], [11.01, 13.84, 5.669], [14.411, 5.132, 12.233], [11.236, 4.487, 8.992], [14.717, 13.784, 4.368], [3.882, 8.167, 3.707]], "Te": [[6.618, 4.028, 9.876], [4.953, 14.712, 0.729], [1.347, 1.33, 11.729], [9.601, 1.612, 11.316], [1.985, 4.555, 4.881], [13.681, 11.308, 3.951], [0.753, 11.956, 12.017], [10.461, 8.772, 0.687], [7.225, 0.09, 4.399], [14.738, 9.804, 8.438], [1.448, 10.422, 1.042], [12.852, 8.482, 2.616], [13.938, 9.113, 0.135], [5.365, 11.722, 14.167], [13.721, 14.374, 14.586], [13.856, 2.119, 13.648], [6.137, 2.417, 6.536], [1.115, 14.091, 1.323], [12.301, 14.626, 10.902], [13.31, 4.499, 2.438], [3.12, 11.733, 10.65], [7.279, 1.485, 8.903], [7.932, 10.729, 0.287], [7.817, 3.633, 12.326], [12.932, 7.118, 11.644], [12.074, 12.141, 1.944], [0.363, 2.639, 1.707], [10.162, 5.468, 12.206], [3.513, 2.458, 7.289], [9.604, 9.237, 4.946]]}}, "run_times": ["melt and quench on a learned NEP in LAMMPS, and an anneal on PET-MAD-S 1.6, 6 runs (100 atoms): 1,278 to 1,333 s each on 4 vCPUs (AMD EPYC).", "r²SCAN+rVV10 relaxation in VASP, 6 runs (100 atoms): 1,021 to 2,542 s each on 16 vCPUs (AMD EPYC, Intel Xeon).", "r²SCAN response to a field in VASP, 2 runs (100 atoms): 1,997 to 6,376 s each on 16 vCPUs (AMD EPYC, Intel Xeon).", "r²SCAN+rVV10 force constants in VASP, 2 runs (100 atoms): 557 to 619 s each on 16 vCPUs (AMD EPYC, Intel Xeon).", "r²SCAN+rVV10 elastic constants in VASP, 6 runs (100 atoms): 900 to 2,164 s each on 16 vCPUs (AMD EPYC, Intel Xeon).", "HSE06 levels in VASP, 4 runs (100 atoms): 183 to 394 s each on 16 vCPUs (AMD EPYC).", "r²SCAN optical spectrum in VASP, 4 runs (100 atoms): 568 to 942 s each on 16 vCPUs (AMD EPYC).", "r²SCAN response to a field in VASP, with no result, 2 runs: 109 to 147 s each on 16 vCPUs (AMD EPYC)."]}